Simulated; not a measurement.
{"formula": "BaScPt2Zn", "space_group": "I-4m2", "property": "Bader charges", "method": {"name": "r²SCAN, with Bader's analysis of the density", "program": "our DFT code", "known_error": "In our tests on over 100 crystals, our DFT code's and VASP's mean charges of an element differed by 0.01 e in the median, and by about 0.3 e at most, in perchlorates, where our DFT code's match a calculation with all the electrons."}, "notes": ["A Bader charge is not an oxidation state: in a salt it's usually smaller, and in an alloy it also counts how the atoms share the space.", "Our own script averages the atoms' charges, and gives any maximum of the density on a bond between two like atoms of a non-metal or metalloid to those atoms.", "Electrons between the atoms, as in an electride, count as an atom's unless the density has a maximum there.", "The values leave out spin–orbit coupling."], "structure": {"cell": {"a": 4.304, "c": 12.024}, "sites": [["Ba", "2a", 0, 0, 0], ["Sc", "2c", 0, 0.5, 0.25], ["Pt", "4e", 0, 0, 0.3828], ["Zn", "2d", 0, 0.5, 0.75]], "relaxed_in": "r²SCAN", "starting_structure": "a calculated one from the Alexandria database"}, "values": {"mean_charges_e": {"Ba": 1.24, "Sc": 1.58, "Pt": -1.49, "Zn": 0.16}, "mean_basin_volumes_Å3": {"Ba": 24.8, "Sc": 11.7, "Pt": 29.1, "Zn": 16.5}}, "ground_state": {"method": "r²SCAN", "program": "our DFT code", "energy_above_hull_meV_per_atom": 60, "magnetic_order": "none"}, "run_times": {"this_property": ["Our DFT code, r²SCAN single point with Bader charges (5 atoms, 800 k-points): 23 s on 4 vCPUs (AMD EPYC)."]}}